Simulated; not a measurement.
{"formula": "Cu2SiSe1.125S1.875", "space_group": "Cc", "property": "random alloy", "of": {"alloy": "Cu2Si(Se1-xSx)3", "x": 0.625}, "method": {"name": "r²SCAN on a special quasirandom cell of 96 atoms, at 0 K and without the entropy of mixing; the gap is HSE06's without spin–orbit coupling, self-consistent on one k-point, plus what a dense mesh adds in the end members, and with degenerate band edges averaged", "program": "The DFT code, and icet 4.0 for the arrangement", "known_error": "In our tests on 80 compounds of Cu or Ag, HSE06 missed the measured gap by 0.35 eV on average, and was usually too narrow; in 15 alloys, mostly of tetrahedral semiconductors, its bowing was 0.2 eV off on average."}, "notes": ["A point with no name holds a band edge of an end member, and in the alloy may lie on a valley's slope.", "The distances are means over each shared site's 4 nearest atoms.", "Se is spread evenly over 3 kinds of site, though real atoms may prefer one.", "The formation energy is relative to fcc Cu, diamond Si, trigonal Se and orthorhombic S₈.", "Coordinates of k are in the reciprocal axes of the conventional cell."], "values": {"band_gap_eV": 1.99, "band_gap_with_spin_orbit_eV": 1.98, "gap_type": "direct", "valence_top_at": "Γ", "conduction_bottom_at": "Γ", "gaps_to_the_conduction_edge_at_other_points_eV": {"zone-boundary point k = (0, 1, 0)": 2.21, "near k = (0.6, 0, −0.59)": 2.34, "zone-boundary point k = (0.5, 0.5, −0.5)": 2.37}, "bowing_at_this_x_eV": 0.33, "end_members_gaps_in_this_structure_eV": {"Cu2SiSe3": 1.4, "Cu2SiS3": 2.46}, "mixing_energy_meV_per_atom": 8.5, "interaction_parameter_eV_per_shared_site": 0.072, "formation_energy_eV_per_atom": -0.468, "density_g_per_cm3": 4.53, "volume_Å3_per_atom": 18.58, "volume_above_vegards_law_percent": -0.1, "mean_nearest_neighbour_distances_Å": {"Cu–Se": 2.41, "Cu–S": 2.29, "Si–Se": 2.3, "Si–S": 2.18}}, "structure": {"cell": {"a": 6.445, "b": 11.336, "c": 6.431, "beta": 108.35}, "sites": [["Cu", "4a", 0, 0.0875, 0], ["Cu", "4a", 0.0036, 0.2544, 0.4976], ["Si", "4a", 0.024, 0.4153, 0.021], [{"Se": 0.375, "S": 0.625}, "4a", 0.3765, 0.4158, 0.1186], [{"Se": 0.375, "S": 0.625}, "4a", 0.388, 0.077, 0.1439], [{"Se": 0.375, "S": 0.625}, "4a", 0.3843, 0.2396, 0.6198]], "relaxed_in": "r²SCAN", "starting_structure": "one between the relaxed Cu2SiSe3 and Cu2SiS3, both begun in the structure of Cu2SiSe3, which is a calculated one from the Materials Project"}, "ground_state": {"method": "r²SCAN", "program": "dft", "energy_above_hull_meV_per_atom": 20}, "notes_on_the_results": {"notes": ["Among measured and predicted phases the hull is of Cu2SiSeS2 (Cc), Cu3SiSe4 (I-42m), SiSe2 (P2_1/c) and Cu4Si (P2_13), and lies 12 meV per atom below the end members in this structure, from which the mixing energy is taken.", "The structure is the supercell's average, in Cu2SiSe3's symmetry, and the atoms lie up to 0.22 Å from its sites. A learned potential took the relaxation's first steps, and DFT finished it.", "The SiSe₂ on the hull lies 9 meV per atom below a measured form, which is in space group Ibam (COD 2107125)."]}, "run_times": {"this_property": ["r²SCAN single point, 3 runs (12 atoms): from 42 s (180 k-points) to 62 s (192 k-points) on 4 vCPUs (Intel Xeon), summing to 2.5 min.", "r²SCAN relaxation (12 atoms, 80 k-points, 4 steps): 22 s on 4 vCPUs (AMD EPYC 9R45).", "r²SCAN single point with band energies, 2 runs (12 atoms, 96 k-points): 18 s (bands at 5 k-points) and 78 s (bands at 150 k-points) on 4 vCPUs.", "The learned potential PET-MAD, first guess at the structure, which DFT may not use (12 atoms): 15 s on 4 vCPUs (Intel Xeon).", "r²SCAN single point, 4 runs (12 atoms): from 15 s to 31 s (both of those: 64 k-points) on 4 vCPUs (AMD EPYC), summing to 89 s.", "r²SCAN relaxation (12 atoms, 45 k-points, 5 steps): 20 s on 4 vCPUs (AMD EPYC).", "r²SCAN relaxation (96 atoms, 2×2×2 k-mesh, 4 steps): 96 s on 16 vCPUs (AMD EPYC).", "r²SCAN single point with band energies, 2 runs: 12 s (12 atoms, 45 k-points, bands at 118 k-points) and 54 s (96 atoms, 1 k-point, bands at 7 k-points) on 16 vCPUs (AMD EPYC).", "r²SCAN single point with band energies, 3 runs (12 atoms): from 7 s (8 k-points, bands at 5 k-points) to 15 s (45 k-points, bands at 22 k-points) on 4 vCPUs (AMD EPYC), summing to 33 s.", "The learned potential PET-MAD, relaxations of the shaken end members, with the choice of their supercell (96 atoms): 79 s on 4 vCPUs (AMD EPYC).", "HSE06 single point with band energies, 4 runs (12 atoms, bands at 5 k-points): from 21 s (8 k-points) to 61 s (4×4×4 k-mesh) on 16 vCPUs (AMD EPYC), summing to 2.5 min.", "icet and the learned potential PET-MAD, search for a special quasirandom structure, and its relaxation to start DFT from (96 atoms): 1.8 min on 4 vCPUs (AMD EPYC).", "r²SCAN+SOC single point with band energies, 2 runs (12 atoms, 8 k-points, bands at 5 k-points): 20 to 34 s each on 4 vCPUs (AMD EPYC).", "HSE06 single point with unfolded bands (96 atoms, 1 k-point, bands at 5 k-points): 70 min on 16 vCPUs (AMD EPYC).", "Together these used 21 vCPU-hours.", "Its runs, timed or not, include those on its pure end members."]}}